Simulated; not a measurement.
{"material": "amorphous C₆₁Si₂₈H₆N₅ at 2.060 g/cm³", "nominal_atomic_percent": {"C": 61.0, "H": 6.0, "N": 5.0, "Si": 28.0}, "how_its_cells_were_made": "Learned potentials (NEPs) cooled 6 melts of about 104 atoms (starting temperature 3800 to 4000 K) at 8.5 to 35 K/ps, at the stated density. Of several coolings of each, the amorphous one of lowest energy was annealed by the learned potential PET-MAD. The amorphous ones were 4 from NEP89. VASP, in r²SCAN+rVV10 without spin, then relaxed each glass's atoms at 0 K. Springs hindered gas molecules from forming while it was hot. The density is an input. So fast a quench leaves far more dangling bonds than a real film has, and the composition may really crystallise or unmix.", "cell": "Number 2 of 4. One cell's values scatter about the glass's.", "atoms_in_the_cell": {"C": 62, "H": 6, "N": 4, "Si": 29}, "structure": {"method": "A learned potential's quench, last relaxed in r²SCAN+rVV10 by our DFT code.", "cubic_cell_side_angstrom": 10.933, "positions_angstrom": {"C": [[4.22, 3.3, 1.87], [2.06, 5.61, 8.87], [3.02, 8.51, 3.8], [7.66, 5.84, 10.44], [10.05, 3.75, 3.62], [9.42, 8.85, 4.9], [10.62, 10.16, 8.25], [4.35, 3.78, 8.92], [0.44, 7.47, 8.58], [10.08, 1.18, 2.26], [10.51, 5.18, 8.6], [7.23, 2.24, 0.56], [2.96, 9.83, 3.34], [6.12, 2.21, 2.8], [2.1, 7.56, 4.48], [1.39, 8.4, 8.18], [0.75, 7.57, 4.9], [4.07, 10.47, 2.71], [0.33, 6.46, 5.75], [7.39, 6.99, 0.32], [8.63, 4.91, 0.01], [9.7, 0.35, 3.08], [4.28, 7.83, 3.65], [3.87, 0.84, 2.02], [4.53, 10.93, 7.25], [3.63, 8.77, 7.41], [1.19, 5.33, 5.95], [10.04, 2.38, 6.01], [2.01, 10.72, 7.42], [4.74, 4.83, 8.12], [5.32, 9.81, 2.66], [4.32, 6.14, 7.87], [2.92, 6.37, 4.73], [9.54, 4.06, 2.29], [7.63, 7.52, 9.04], [2.83, 1.06, 1.12], [3.03, 6.55, 8.32], [4.68, 2.06, 2.29], [8.26, 8.41, 8.02], [9.76, 5.44, 7.47], [6.84, 1.47, 1.65], [10.05, 6.44, 6.45], [8.42, 3.14, 8.61], [10.73, 8.6, 4.5], [0.73, 6.08, 8.8], [4.2, 6.5, 4.2], [5.39, 8.5, 3.15], [1.03, 9.83, 7.9], [9.99, 0.56, 8.59], [5.23, 3.62, 5.33], [1.89, 0.01, 0.77], [4.93, 8.35, 7.06], [2.45, 5.23, 5.43], [7.53, 6.12, 9.06], [5.22, 6.99, 7.14], [0.42, 2.16, 5.72], [5.37, 2.63, 8.61], [7.51, 9.71, 8.09], [7.52, 8.08, 10.44], [3.34, 10.19, 7.3], [2.69, 7.89, 7.96], [0.76, 0.06, 10.92]], "H": [[0.19, 9.25, 3.71], [2.05, 10.41, 3.45], [0.78, 4.52, 6.54], [6.35, 7.98, 3.14], [7.37, 6.98, 1.41], [2.1, 9.99, 1.26]], "N": [[3.09, 2.39, 6.57], [10.53, 2.76, 10.7], [1.25, 3.07, 2.16], [1.5, 2.35, 8.77]], "Si": [[1.63, 1.65, 7.12], [6.95, 10.55, 2.08], [8.16, 0.09, 9.2], [0.97, 3.15, 3.96], [9.87, 5.65, 1.31], [9.95, 8.57, 8.86], [9.09, 1.77, 7.44], [5.91, 3.89, 7.09], [4.43, 1.71, 7.4], [7.47, 0.58, 5.87], [9.65, 3.92, 9.74], [6.0, 9.89, 7.06], [7.88, 3.85, 1.31], [8.71, 7.73, 6.23], [5.84, 4.14, 2.35], [6.74, 6.4, 6.12], [7.07, 2.14, 9.55], [8.15, 9.69, 0.22], [8.89, 3.21, 4.81], [0.29, 1.47, 9.75], [2.6, 2.96, 1.0], [10.62, 2.75, 1.49], [2.51, 3.74, 9.48], [7.96, 4.84, 7.73], [5.6, 5.29, 4.39], [3.24, 3.5, 5.23], [10.49, 9.46, 0.09], [6.55, 2.39, 4.62], [8.53, 10.32, 4.08]]}}, "density": {"method": "It's an input.", "g_per_cm3": 2.06}, "pressure": {"method": "The static pressure at that density, in r²SCAN+rVV10 by our DFT code.", "known_error": "It was within 1.5 GPa of VASP's in 19 films. It depends on the quench, and isn't a prediction of a deposited film's stress.", "gpa": -2.7}, "thermal_conductivity": {"method": "Calculated by the harmonic theory of Allen and Feldman, in r²SCAN+rVV10 without spin, by our plane-wave PAW DFT code. That relaxed the cell's atoms again at its volume, to 0.003 eV/Å, and found its force constants by perturbation theory, at 500 eV and the k-point (¼, ¼, ¼). They were interpolated to 4×4×4 wavevectors. The long-ranged forces of the Born charges are left out in this cell, where the filled and empty levels at that k-point, which may be a defect's, lie within 0.5 eV, and the levels there are smeared by 0.05 eV. A mode's diffusivity sums its couplings to the others by the heat flux, and we gave that sum's delta function a Gaussian's standard deviation of 2 meV, which is four spacings of the lower half of the modes. The modes have Bose–Einstein statistics, and the structure is frozen at every temperature. Anharmonicity, the long free paths of sound waves, any electrons' heat and a film's interfaces are left out.", "known_error": "It failed its check, and can read far too low. For 17 films of silicon nitride, silicon and carbon at room temperature, it gave a median 0.7 of the measured value, and 0.4 to 1.0 for eight in ten. It told them apart no better than one constant does. Hydrogenated silicon came out at a third of the measured value, and a bulk diamond-like carbon at under a tenth. Three carbon films read 0.8 to 1.5 at room temperature, and 0.4 to 0.9 at 100 K.", "cautions": ["Some of these results are doubtful; see the notes after them."], "at_300_k_w_per_m_k": 0.893, "along_x_y_and_z_at_300_k_w_per_m_k": [1.03, 1.0, 0.645], "by_temperature_w_per_m_k": {"100 K": 0.393, "150 K": 0.596, "200 K": 0.736, "250 K": 0.829, "300 K": 0.893, "400 K": 0.972, "500 K": 1.02, "600 K": 1.04}, "notes_on_the_results": {"cautions": ["In this cell, halving or doubling the Gaussian changes the value at 100 K by 11%."]}}, "notes_on_the_results": {"remarks": ["2 of the 6 melts ended with crystallites or stacked layers, and are left out.", "The cells that count have small voids, as 2% of their volume lies over 2.5 Å from any atom."]}, "run_times": ["r²SCAN+rVV10 relaxation, perturbation theory and Allen–Feldman sums in our DFT code (101 atoms): 449 s on 16 vCPUs (AMD EPYC)."]}